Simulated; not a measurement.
{"material": "AlN with Mg on 25% of the cation sites and Hf on 25% of the cation sites, with the dopants confined to every second basal plane, stress-free", "series": ["AlN with 12 Mg on cation sites and 12 Hf on cation sites, in a cell of 48 formula units, stress-free: the dopants' arrangement changes", "AlN with n Mg on cation sites and n Hf on cation sites, in a cell of 48 formula units, with the dopants confined to every second basal plane, stress-free: the number n changes"], "method": "Plane-wave PAW DFT in our DFT code, with static nuclei, in a neutral periodic cell of 48 formula units, Al24Mg12Hf12N48. Structures were searched with the learned potential PET-MAD, which also proposed the steps, and relaxed on r²SCAN+rVV10's forces at the k-point (¼, ¼, ¼). Values in r²SCAN, PBEsol and LDA are each relaxed again in that functional, on its own lattice, and HSE06's are single points on the r²SCAN+rVV10 structures. Energies, gaps and charges are taken on four k-points that include Γ, after a search for lower electronic states, which also tries spin in the main method, and in the others if the gap is narrow. A gap is between the last filled and the first empty level there, a defect's included. The smooth cutoff is centred at 570 eV, or 510 eV in HSE06. The cell's size and c/a are free, and it keeps its hexagonal shape. VASP 6.6.1 repeated the r²SCAN+rVV10 points at (¼, ¼, ¼) and 600 eV. Coordinations are Hoppe's effective ones, with their weighted bond lengths. The dopants' and vacancies' sites aren't searched again in the reversed state, so it can differ in energy. Uniform reversal is a climbing elastic band on which the columns of atoms along c are held in step. The atoms are otherwise free. A barrier is its top over the starting state. That top wasn't tested for a second unstable direction, so a lower way may lie beside it. The polarisation is half the charge that a reversal moves along c, by Berry phases. Those phases, and the images' and the reversed state's energies, are at (¼, ¼, ¼). The steepest slope is the field along c at which the band's own path would run downhill throughout. Nothing is relaxed in a field, so it only estimates the intrinsic coercive field. Real films switch by nuclei and moving walls, at lower fields. The free path holds no atoms, and its barrier depends on the cell's size. It was searched with PET-MAD, on which its way between the saddles rests. The other methods have only the saddle that is highest in the main one.", "known_errors": ["The checks against measurements give mean differences, for r²SCAN+rVV10 unless another method is named. Our marks were set beforehand. A value's is in brackets, and changes between compositions or stresses have to be within 50% of their size, with 80% going the right way.", "The polarisation, against the remanent one of AlScN, AlBN, AlYN, AlGdN, GaScN and ZnMgO films: 7% off on 15 values (mark 10%); the changes are 37% off; 6 of 6 go the right way. This met our marks.", "The steepest slope of a uniform reversal's energy against its polarisation, in stress-free cells, against alloy films' coercive fields: 4.0 times as large on 9 values (mark 50%). This missed our marks. In clamped AlScN it's 6 times. Films switch by nuclei and moving walls.", "That slope's relative changes, against those of coercive fields: the changes are 39% off; 12 of 14 go the right way. This met our marks.", "Barriers have no measured values. Other dopants weren't checked, nor the effects of vacancies.", "VASP's r²SCAN+rVV10 differs by 1% on 6 barriers (of 228 meV per formula unit on average).", "In undoped crystals, on 24 barriers (of 409 meV per formula unit on average), the differences from the RPA are 3% for r²SCAN+rVV10, 4% for r²SCAN, 8% for PBEsol, 4% for LDA and 2% for HSE06.", "The free path is searched twice, the second time harder, and the lower sound one is kept. ", "Our DFT code warns that the Berry phases' mesh is coarse, but 2×2×4 k-points changed 7 polarisations by 0.2% at most.", "Another quasi-random arrangement of the dopants changed 12 uniform barriers by 4% on average, and 19 meV per formula unit at most."], "starting_state": {"r²SCAN+rVV10": {"a_A": 3.293, "c_A": 5.139, "c_over_a": 1.56, "mean_u": 0.3884, "least_and_most_buckling_of_a_column_A": [0.43, 0.72], "volume_per_cation_site_A3": 24.13, "by_element": {"Mg": {"coordination": 3.8, "bond_A": 2.027, "bader_charge_e": 1.69}, "Al": {"coordination": 3.8, "bond_A": 1.933, "bader_charge_e": 2.48}, "Hf": {"coordination": 3.9, "bond_A": 2.022, "bader_charge_e": 2.3}, "N": {"coordination": 3.8, "bond_A": 1.976, "bader_charge_e": -2.24}}}, "gap_eV": {"r²SCAN+rVV10": 1.62, "HSE06": 2.36}}, "uniform_reversal": {"by the layered hexagonal structure": {"motion": "Each buckled layer flattens, and buckles the other way.", "barrier_meV_per_formula_unit": {"r²SCAN+rVV10": 48.4, "r²SCAN": 58.8, "PBEsol": 33.1, "LDA": 28.2, "HSE06": 44.2, "r²SCAN+rVV10 in VASP": 41.0}, "polarisation_uC_per_cm2": {"r²SCAN+rVV10": 112.6, "r²SCAN": 113.1, "PBEsol": 111.2, "LDA": 112.2}, "steepest_slope_as_a_field_there_and_back_MV_per_cm": {"r²SCAN+rVV10": [10.0, 10.0], "r²SCAN": [11.3, 11.3], "PBEsol": [7.7, 7.8], "LDA": [7.0, 7.1]}, "reversed_state's_energy_meV_per_formula_unit": {"r²SCAN+rVV10": 0.0, "r²SCAN": 0.0, "PBEsol": 0.0, "LDA": 0.0}, "r²SCAN+rVV10": {"anions'_mean_travel_against_the_cations_A": 1.147, "effective_charge_of_an_anion_over_that_travel_e": -2.96, "images": {"charge_switched_uC_per_cm2": [0.0, 7.7, 18.2, 32.7, 51.1, 81.4, 113.0, 143.8, 174.0, 192.6, 207.0, 217.5, 225.2], "energy_meV_per_formula_unit": [0.0, 6.6, 22.5, 39.1, 45.7, 41.6, 47.4, 41.1, 45.9, 39.1, 22.5, 6.7, 0.0], "largest_force_left_eV_per_A": 0.07}}, "top": {"r²SCAN+rVV10": {"a_A": 3.489, "c_A": 4.352, "c_over_a": 1.247, "mean_u": 0.5003, "least_and_most_buckling_of_a_column_A": [0.0, 0.0], "volume_per_cation_site_A3": 22.94, "by_element": {"Mg": {"coordination": 4.7, "bond_A": 2.057, "bader_charge_e": 1.71}, "Al": {"coordination": 4.3, "bond_A": 2.023, "bader_charge_e": 2.49}, "Hf": {"coordination": 4.7, "bond_A": 2.061, "bader_charge_e": 2.37}, "N": {"coordination": 4.6, "bond_A": 2.047, "bader_charge_e": -2.26}}}, "gap_eV": {"r²SCAN+rVV10": 2.21, "HSE06": 2.97}}}}, "lowest_free_path_found": {"search": "PET-MAD relaxed 10 paths, towards 1 reversed state. The one that was kept, by its r²SCAN+rVV10 top, began as the route by the layered hexagonal structure, taken as a moving front. It has 3 high summits in PET-MAD, of which r²SCAN+rVV10 refined 3.", "barrier_meV_per_formula_unit": {"r²SCAN+rVV10": 37.4, "r²SCAN": 44.6, "PBEsol": 25.5, "LDA": 21.0, "HSE06": 34.2, "r²SCAN+rVV10 in VASP": 33.0}, "r²SCAN+rVV10": {"barrier_eV_per_cell": 1.8, "barrier_over_the_lowest_uniform_one": 0.77, "columns_at_the_top": {"under a fifth of the way": 0, "on their way": 18, "over four fifths of the way": 6}}, "top": {"r²SCAN+rVV10": {"a_A": 3.421, "c_A": 4.604, "c_over_a": 1.346, "mean_u": 0.5576, "least_and_most_buckling_of_a_column_A": [-0.39, -0.14], "volume_per_cation_site_A3": 23.32, "by_element": {"Mg": {"coordination": 4.0, "bond_A": 2.021, "bader_charge_e": 1.7}, "Al": {"coordination": 4.0, "bond_A": 1.975, "bader_charge_e": 2.48}, "Hf": {"coordination": 4.3, "bond_A": 2.046, "bader_charge_e": 2.35}, "N": {"coordination": 4.1, "bond_A": 2.007, "bader_charge_e": -2.25}}}, "gap_eV": {"r²SCAN+rVV10": 2.49, "HSE06": 3.23}}}, "changes": {"from": "AlN with Mg on 25% of the cation sites and Hf on 25% of the cation sites, stress-free", "the barrier to uniform reversal by the layered hexagonal structure, in meV per formula unit": {"r²SCAN+rVV10": 11.1, "r²SCAN": 13.2, "PBEsol": 13.5, "HSE06": 6.2, "methods_agree_on_the_sign": "yes"}, "the barrier on the lowest free path found, in meV per formula unit": {"methods_agree_on_the_sign": "yes among these, but there is no value in PBEsol and LDA", "note": "The other case's record lists a doubt on this."}, "the polarisation that reverses by the layered hexagonal structure, in μC/cm²": {"r²SCAN+rVV10": 11.5, "r²SCAN": 10.5, "PBEsol": 13.2, "LDA": 15.4, "methods_agree_on_the_sign": "yes"}}, "r²SCAN+rVV10_structure_at_the_top_by_the_layered_hexagonal_structure": {"cell_A": [[10.466, 0.0, 0.0], [0.0, 12.085, 0.0], [0.0, 0.0, 8.704]], "fractional_positions": {"Mg": "0.9963 0.9997 0.9719; 0.1654 0.2525 0.9720; 0.9983 0.4984 0.9719; 0.5019 0.2510 0.9720; 0.3338 0.0039 0.4720; 0.3337 0.4981 0.9720; 0.6706 0.9995 0.9720; 0.8325 0.2465 0.9719; 0.6724 0.9989 0.4721; 0.8320 0.7518 0.9720; 0.6671 0.4962 0.4720; 0.8336 0.7536 0.4720", "Al": "0.0002 0.1666 0.1882; 0.1644 0.4172 0.1889; 0.0003 0.1667 0.7558; 0.1645 0.4173 0.7550; 0.9864 0.6630 0.2059; 0.1676 0.9262 0.2215; 0.9864 0.6630 0.7379; 0.1676 0.9261 0.7225; 0.3324 0.1742 0.2052; 0.5002 0.4145 0.2064; 0.3324 0.1742 0.7389; 0.5002 0.4145 0.7376; 0.3347 0.6626 0.2098; 0.5052 0.9287 0.2367; 0.3347 0.6627 0.7342; 0.5052 0.9285 0.7075; 0.6673 0.1613 0.1921; 0.8349 0.4107 0.2051; 0.6672 0.1613 0.7519; 0.8349 0.4107 0.7389; 0.6781 0.6621 0.2372; 0.8282 0.9137 0.2009; 0.6781 0.6622 0.7069; 0.8282 0.9137 0.7430", "Hf": "0.9925 0.9992 0.4721; 0.1643 0.2488 0.4721; 0.1626 0.7512 0.9720; 0.9960 0.4994 0.4720; 0.1627 0.7512 0.4720; 0.3371 0.0038 0.9720; 0.5023 0.2460 0.4721; 0.5075 0.7532 0.9721; 0.3348 0.4963 0.4721; 0.5024 0.7512 0.4719; 0.8282 0.2467 0.4721; 0.6686 0.5005 0.9721", "N": "0.0060 0.0023 0.2217; 0.1666 0.2538 0.2213; 0.9979 0.1679 0.4723; 0.1657 0.4174 0.4723; 0.0061 0.0023 0.7226; 0.1666 0.2538 0.7230; 0.0020 0.1666 0.9720; 0.1667 0.4198 0.9721; 0.9977 0.4992 0.2213; 0.1701 0.7501 0.2210; 0.0000 0.6659 0.4723; 0.1673 0.9175 0.4722; 0.9977 0.4992 0.7230; 0.1700 0.7503 0.7232; 0.9988 0.6657 0.9720; 0.1689 0.9181 0.9722; 0.3338 0.0048 0.2219; 0.4974 0.2521 0.2211; 0.3311 0.1688 0.4725; 0.4995 0.4145 0.4724; 0.3339 0.0045 0.7225; 0.4974 0.2520 0.7233; 0.3330 0.1702 0.9721; 0.5003 0.4184 0.9720; 0.3335 0.5020 0.2216; 0.4981 0.7468 0.2231; 0.3313 0.6657 0.4725; 0.4995 0.9175 0.4719; 0.3335 0.5020 0.7227; 0.4983 0.7472 0.7212; 0.3350 0.6686 0.9719; 0.5011 0.9177 0.9727; 0.6660 0.9999 0.2213; 0.8346 0.2481 0.2208; 0.6652 0.1635 0.4724; 0.8326 0.4136 0.4722; 0.6658 0.9999 0.7231; 0.8346 0.2482 0.7236; 0.6649 0.1663 0.9721; 0.8338 0.4144 0.9722; 0.6684 0.4973 0.2216; 0.8325 0.7460 0.2224; 0.6667 0.6645 0.4721; 0.8344 0.9159 0.4723; 0.6684 0.4974 0.7227; 0.8324 0.7459 0.7220; 0.6689 0.6669 0.9724; 0.8344 0.9148 0.9720"}}, "run_times": ["one route's r²SCAN+rVV10 relaxations and elastic bands in our DFT code, with starts and steps from PET-MAD (96 atoms): 843 s on 8 vCPUs (AMD EPYC 9755).", "a search for paths with PET-MAD, and its r²SCAN+rVV10 saddles in our DFT code, 2 runs (96 atoms): 3,272 to 7,746 s each on 16 vCPUs (AMD EPYC 9755).", "r²SCAN+rVV10 single points in our DFT code, with a search for lower electronic states and Bader charges (96 atoms): 1,205 s on 8 vCPUs (AMD EPYC 9755).", "the phases, bands and saddle relaxed again in r²SCAN, in our DFT code, with steps from PET-MAD (96 atoms): 641 s on 8 vCPUs (AMD EPYC 9755).", "r²SCAN single points in our DFT code, with a search for lower electronic states (96 atoms): 370 s on 8 vCPUs (AMD EPYC 9755).", "the phases, bands and saddle relaxed again in PBEsol, in our DFT code, with steps from PET-MAD (96 atoms): 411 s on 8 vCPUs (AMD EPYC 9755).", "PBEsol single points in our DFT code, with a search for lower electronic states (96 atoms): 99 s on 8 vCPUs (AMD EPYC 9755).", "the phases, bands and saddle relaxed again in LDA, in our DFT code, with steps from PET-MAD (96 atoms): 621 s on 8 vCPUs (AMD EPYC 9755).", "LDA single points in our DFT code, with a search for lower electronic states (96 atoms): 117 s on 8 vCPUs (AMD EPYC 9755).", "HSE06 single points in our DFT code, with a search for lower electronic states (96 atoms): 47 s on one H100.", "r²SCAN+rVV10 single points in our DFT code, with a search for lower electronic states and Berry phases (96 atoms): 569 s on 8 vCPUs (AMD EPYC 9755).", "r²SCAN single points in our DFT code, with a search for lower electronic states and Berry phases (96 atoms): 515 s on 8 vCPUs (AMD EPYC 9755).", "PBEsol single points in our DFT code, with a search for lower electronic states and Berry phases (96 atoms): 191 s on 8 vCPUs (AMD EPYC 9755).", "LDA single points in our DFT code, with a search for lower electronic states and Berry phases (96 atoms): 163 s on 8 vCPUs (AMD EPYC 9755)."]}